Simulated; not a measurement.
{"series": "A free film of polar orthorhombic (Pca2₁) HfO2 with (011) faces, at its crystal's own lattice, with 1 × (F⁻ added on the polarisation's positive face and O replaced by F on its negative one) in the cell", "what_changes": "the thickness", "about": "These values are gathered from the members' own records, and the series may have further members that aren't given here. A pair of members is compared in the methods that have both. The methods disagree on it if two put it in opposite orders, each by more than any stated margin, and it's otherwise too close to tell if one is within that margin. Signs are counted likewise. A percentage is null where the mean size is within the margin. Agreement between methods doesn't show that they're right.", "quantities": [{"quantity": "the mean surface energy of its two faces, against free HF and H2O at 0 K, in J/m²", "methods_and_checks": ["Single points, in VASP unless another code is named, on r²SCAN+rVV10 structures that the learned potential PET-MAD searched, at 0 K with static nuclei. One-shot HSE06 is HSE06's energy and levels on r²SCAN+rVV10's orbitals, without self-consistency. It hasn't been checked against measurements. A search with twice the effort, from another seed, found a lower form, by over 0.02 J/m², in 3 of 34 films with an ending or moved ions that keep their phase. The largest gain was 0.09 J/m², or 8% of their mean surface energy. The records give the forms so found, but a film with no such start may have missed as much."], "members": [{"member": "4 layers", "note": "The bare film that its change counts from is only metastable, 0.54 J/m² over one that has left the phase, in r²SCAN+rVV10.", "r²SCAN+rVV10": 1.163, "r²SCAN": 0.924, "PBEsol": 0.86, "LDA": 1.041, "one-shot HSE06": 0.816, "HSE06": 0.81}, {"member": "6 layers", "note": "The bare film that its change counts from is only metastable, 0.52 J/m² over one that has left the phase, in r²SCAN+rVV10.", "r²SCAN+rVV10": 1.267, "r²SCAN": 1.021, "PBEsol": 0.958, "LDA": 1.142, "one-shot HSE06": 0.915, "HSE06": 0.91}, {"member": "8 layers", "note": "The bare film that its change counts from is only metastable, 0.36 J/m² over one that has left the phase, in r²SCAN+rVV10.", "r²SCAN+rVV10": 1.265, "r²SCAN": 1.017, "PBEsol": 0.954, "LDA": 1.14, "one-shot HSE06": 0.911, "HSE06": 0.906}, {"member": "12 layers", "note": "The bare film that its change counts from is only metastable, 0.36 J/m² over one that has left the phase, in r²SCAN+rVV10.", "r²SCAN+rVV10": 1.269, "r²SCAN": 1.019, "PBEsol": 0.956, "LDA": 1.144, "one-shot HSE06": 0.915}], "agreement": {"margin": 0.02, "all methods": {"on_each_member's_sign": {"agree": 4, "disagree": 0}, "on_each_pair's_order": {"agree": 3, "disagree": 0, "too_close_to_tell": 3}}, "r²SCAN against r²SCAN+rVV10": {"on_each_member's_sign": {"agree": 4, "disagree": 0}, "on_each_pair's_order": {"agree": 3, "disagree": 0, "too_close_to_tell": 3}, "mean_difference": -0.246, "mean_absolute_difference_as_percent_of_the_mean_size": 19.8, "mean_absolute_difference_in_changes_between_members_as_percent_of_their_mean_size": 10.9}, "PBEsol against r²SCAN+rVV10": {"on_each_member's_sign": {"agree": 4, "disagree": 0}, "on_each_pair's_order": {"agree": 3, "disagree": 0, "too_close_to_tell": 3}, "mean_difference": -0.309, "mean_absolute_difference_as_percent_of_the_mean_size": 24.9, "mean_absolute_difference_in_changes_between_members_as_percent_of_their_mean_size": 10.0}, "LDA against r²SCAN+rVV10": {"on_each_member's_sign": {"agree": 4, "disagree": 0}, "on_each_pair's_order": {"agree": 3, "disagree": 0, "too_close_to_tell": 3}, "mean_difference": -0.124, "mean_absolute_difference_as_percent_of_the_mean_size": 10.0, "mean_absolute_difference_in_changes_between_members_as_percent_of_their_mean_size": 2.8}, "one-shot HSE06 against r²SCAN+rVV10": {"on_each_member's_sign": {"agree": 4, "disagree": 0}, "on_each_pair's_order": {"agree": 3, "disagree": 0, "too_close_to_tell": 3}, "mean_difference": -0.352, "mean_absolute_difference_as_percent_of_the_mean_size": 28.3, "mean_absolute_difference_in_changes_between_members_as_percent_of_their_mean_size": 7.2}, "HSE06 against r²SCAN+rVV10": {"on_each_member's_sign": {"agree": 3, "disagree": 0}, "on_each_pair's_order": {"agree": 2, "disagree": 0, "too_close_to_tell": 1}, "mean_difference": -0.356, "mean_absolute_difference_as_percent_of_the_mean_size": 28.9, "mean_absolute_difference_in_changes_between_members_as_percent_of_their_mean_size": 5.8}}}, {"quantity": "the film's energy over the compound's usual crystal, against free HF and H2O at 0 K, in meV per cation", "methods_and_checks": ["Single points, in VASP unless another code is named, on r²SCAN+rVV10 structures that the learned potential PET-MAD searched, at 0 K with static nuclei. One-shot HSE06 is HSE06's energy and levels on r²SCAN+rVV10's orbitals, without self-consistency. It hasn't been checked against measurements. A search with twice the effort, from another seed, found a lower form, by over 0.02 J/m², in 3 of 34 films with an ending or moved ions that keep their phase. The largest gain was 0.09 J/m², or 8% of their mean surface energy. The records give the forms so found, but a film with no such start may have missed as much."], "members": [{"member": "4 layers", "note": "The bare film that its change counts from is only metastable, 0.54 J/m² over one that has left the phase, in r²SCAN+rVV10.", "r²SCAN+rVV10": 718.5, "r²SCAN": 596.9, "PBEsol": 558.6, "LDA": 651.7, "one-shot HSE06": 544.5, "HSE06": 542.1}, {"member": "6 layers", "note": "The bare film that its change counts from is only metastable, 0.52 J/m² over one that has left the phase, in r²SCAN+rVV10.", "r²SCAN+rVV10": 534.4, "r²SCAN": 456.3, "PBEsol": 430.0, "LDA": 489.9, "one-shot HSE06": 425.5, "HSE06": 424.1}, {"member": "8 layers", "note": "The bare film that its change counts from is only metastable, 0.36 J/m² over one that has left the phase, in r²SCAN+rVV10.", "r²SCAN+rVV10": 411.4, "r²SCAN": 356.2, "PBEsol": 336.3, "LDA": 378.8, "one-shot HSE06": 335.9, "HSE06": 335.1}, {"member": "12 layers", "note": "The bare film that its change counts from is only metastable, 0.36 J/m² over one that has left the phase, in r²SCAN+rVV10.", "r²SCAN+rVV10": 289.9, "r²SCAN": 258.5, "PBEsol": 244.7, "LDA": 269.5, "one-shot HSE06": 248.7}], "agreement": {"margin": 3.0, "all methods": {"on_each_member's_sign": {"agree": 4, "disagree": 0}, "on_each_pair's_order": {"agree": 6, "disagree": 0}}, "r²SCAN against r²SCAN+rVV10": {"on_each_member's_sign": {"agree": 4, "disagree": 0}, "on_each_pair's_order": {"agree": 6, "disagree": 0}, "mean_difference": -71.6, "mean_absolute_difference_as_percent_of_the_mean_size": 14.7, "mean_absolute_difference_in_changes_between_members_as_percent_of_their_mean_size": 20.8}, "PBEsol against r²SCAN+rVV10": {"on_each_member's_sign": {"agree": 4, "disagree": 0}, "on_each_pair's_order": {"agree": 6, "disagree": 0}, "mean_difference": -96.1, "mean_absolute_difference_as_percent_of_the_mean_size": 19.7, "mean_absolute_difference_in_changes_between_members_as_percent_of_their_mean_size": 26.5}, "LDA against r²SCAN+rVV10": {"on_each_member's_sign": {"agree": 4, "disagree": 0}, "on_each_pair's_order": {"agree": 6, "disagree": 0}, "mean_difference": -41.1, "mean_absolute_difference_as_percent_of_the_mean_size": 8.4, "mean_absolute_difference_in_changes_between_members_as_percent_of_their_mean_size": 10.7}, "one-shot HSE06 against r²SCAN+rVV10": {"on_each_member's_sign": {"agree": 4, "disagree": 0}, "on_each_pair's_order": {"agree": 6, "disagree": 0}, "mean_difference": -99.9, "mean_absolute_difference_as_percent_of_the_mean_size": 20.4, "mean_absolute_difference_in_changes_between_members_as_percent_of_their_mean_size": 30.7}, "HSE06 against r²SCAN+rVV10": {"on_each_member's_sign": {"agree": 3, "disagree": 0}, "on_each_pair's_order": {"agree": 3, "disagree": 0}, "mean_difference": -121.0, "mean_absolute_difference_as_percent_of_the_mean_size": 21.8, "mean_absolute_difference_in_changes_between_members_as_percent_of_their_mean_size": 32.6}}}, {"quantity": "the film's gap, in eV", "methods_and_checks": ["Single points, in VASP unless another code is named, on r²SCAN+rVV10 structures that the learned potential PET-MAD searched, at 0 K with static nuclei. One-shot HSE06 is HSE06's energy and levels on r²SCAN+rVV10's orbitals, without self-consistency. The crystals' ionisation energies in HSE06, one-shot or self-consistent, against 9 from photoemission on oxides and GaN: 7% off on average (our mark is 10%), and 3 are too large in size; the changes between them are 71% off (mark 50%), and 24 of 27 go the right way. This missed our marks. A search with twice the effort, from another seed, found a lower form, by over 0.02 J/m², in 3 of 34 films with an ending or moved ions that keep their phase. The largest gain was 0.09 J/m², or 8% of their mean surface energy. The records give the forms so found, but a film with no such start may have missed as much. One-shot gaps are wider than self-consistent ones by 10% in TiO2, 32% in CeO2, and within 5% of them in our other compounds that had both."], "members": [{"member": "4 layers", "note": "The bare film that its change counts from is only metastable, 0.54 J/m² over one that has left the phase, in r²SCAN+rVV10.", "r²SCAN+rVV10": 4.52, "one-shot HSE06": 5.74, "HSE06": 5.55}, {"member": "6 layers", "note": "The bare film that its change counts from is only metastable, 0.52 J/m² over one that has left the phase, in r²SCAN+rVV10.", "r²SCAN+rVV10": 4.32, "one-shot HSE06": 5.55, "HSE06": 5.35}, {"member": "8 layers", "note": "The bare film that its change counts from is only metastable, 0.36 J/m² over one that has left the phase, in r²SCAN+rVV10.", "r²SCAN+rVV10": 4.26, "one-shot HSE06": 5.46, "HSE06": 5.2}, {"member": "12 layers", "note": "The bare film that its change counts from is only metastable, 0.36 J/m² over one that has left the phase, in r²SCAN+rVV10.", "r²SCAN+rVV10": 4.06, "one-shot HSE06": 5.27}], "agreement": {"margin": 0.05, "all methods": {"on_each_member's_sign": {"agree": 4, "disagree": 0}, "on_each_pair's_order": {"agree": 6, "disagree": 0}}, "one-shot HSE06 against r²SCAN+rVV10": {"on_each_member's_sign": {"agree": 4, "disagree": 0}, "on_each_pair's_order": {"agree": 6, "disagree": 0}, "mean_difference": 1.22, "mean_absolute_difference_as_percent_of_the_mean_size": 28.3, "mean_absolute_difference_in_changes_between_members_as_percent_of_their_mean_size": 6.9}, "HSE06 against r²SCAN+rVV10": {"on_each_member's_sign": {"agree": 3, "disagree": 0}, "on_each_pair's_order": {"agree": 3, "disagree": 0}, "mean_difference": 1.0, "mean_absolute_difference_as_percent_of_the_mean_size": 22.9, "mean_absolute_difference_in_changes_between_members_as_percent_of_their_mean_size": 34.6}}}, {"quantity": "the crystal's ionisation energy through the film's faces, as their mean, in eV", "methods_and_checks": ["Single points, in VASP unless another code is named, on r²SCAN+rVV10 structures that the learned potential PET-MAD searched, at 0 K with static nuclei. One-shot HSE06 is HSE06's energy and levels on r²SCAN+rVV10's orbitals, without self-consistency. The crystals' ionisation energies in HSE06, one-shot or self-consistent, against 9 from photoemission on oxides and GaN: 7% off on average (our mark is 10%), and 3 are too large in size; the changes between them are 71% off (mark 50%), and 24 of 27 go the right way. This missed our marks. A search with twice the effort, from another seed, found a lower form, by over 0.02 J/m², in 3 of 34 films with an ending or moved ions that keep their phase. The largest gain was 0.09 J/m², or 8% of their mean surface energy. The records give the forms so found, but a film with no such start may have missed as much. One-shot gaps are wider than self-consistent ones by 10% in TiO2, 32% in CeO2, and within 5% of them in our other compounds that had both."], "members": [{"member": "4 layers", "note": "The bare film that its change counts from is only metastable, 0.54 J/m² over one that has left the phase, in r²SCAN+rVV10.", "r²SCAN+rVV10": 7.69, "one-shot HSE06": 8.45, "HSE06": 8.46}, {"member": "6 layers", "note": "The bare film that its change counts from is only metastable, 0.52 J/m² over one that has left the phase, in r²SCAN+rVV10.", "r²SCAN+rVV10": 7.71, "one-shot HSE06": 8.46, "HSE06": 8.47}, {"member": "8 layers", "note": "The bare film that its change counts from is only metastable, 0.36 J/m² over one that has left the phase, in r²SCAN+rVV10.", "r²SCAN+rVV10": 7.7, "one-shot HSE06": 8.45, "HSE06": 8.46}, {"member": "12 layers", "note": "The bare film that its change counts from is only metastable, 0.36 J/m² over one that has left the phase, in r²SCAN+rVV10.", "r²SCAN+rVV10": 7.69, "one-shot HSE06": 8.44}], "agreement": {"margin": 0.05, "all methods": {"on_each_member's_sign": {"agree": 4, "disagree": 0}, "on_each_pair's_order": {"agree": 0, "disagree": 0, "too_close_to_tell": 6}}, "one-shot HSE06 against r²SCAN+rVV10": {"on_each_member's_sign": {"agree": 4, "disagree": 0}, "on_each_pair's_order": {"agree": 0, "disagree": 0, "too_close_to_tell": 6}, "mean_difference": 0.752, "mean_absolute_difference_as_percent_of_the_mean_size": 9.8, "mean_absolute_difference_in_changes_between_members_as_percent_of_their_mean_size": null}, "HSE06 against r²SCAN+rVV10": {"on_each_member's_sign": {"agree": 3, "disagree": 0}, "on_each_pair's_order": {"agree": 0, "disagree": 0, "too_close_to_tell": 3}, "mean_difference": 0.763, "mean_absolute_difference_as_percent_of_the_mean_size": 9.9, "mean_absolute_difference_in_changes_between_members_as_percent_of_their_mean_size": null}}}, {"quantity": "the energy of the change from the bare film, against free HF and H2O at 0 K, in eV for each pair of charges", "methods_and_checks": ["Single points, in VASP unless another code is named, on r²SCAN+rVV10 structures that the learned potential PET-MAD searched, at 0 K with static nuclei. One-shot HSE06 is HSE06's energy and levels on r²SCAN+rVV10's orbitals, without self-consistency. It hasn't been checked against measurements. A search with twice the effort, from another seed, found a lower form, by over 0.02 J/m², in 3 of 34 films with an ending or moved ions that keep their phase. The largest gain was 0.09 J/m², or 8% of their mean surface energy. The records give the forms so found, but a film with no such start may have missed as much."], "members": [{"member": "4 layers", "note": "The bare film that its change counts from is only metastable, 0.54 J/m² over one that has left the phase, in r²SCAN+rVV10.", "r²SCAN+rVV10": -4.463, "r²SCAN": -4.387, "PBEsol": -4.109, "LDA": -4.437, "one-shot HSE06": -4.186, "HSE06": -4.18}, {"member": "6 layers", "note": "The bare film that its change counts from is only metastable, 0.52 J/m² over one that has left the phase, in r²SCAN+rVV10.", "r²SCAN+rVV10": -4.453, "r²SCAN": -4.359, "PBEsol": -4.087, "LDA": -4.396, "one-shot HSE06": -4.112, "HSE06": -4.102}, {"member": "8 layers", "note": "The bare film that its change counts from is only metastable, 0.36 J/m² over one that has left the phase, in r²SCAN+rVV10.", "r²SCAN+rVV10": -4.13, "r²SCAN": -4.04, "PBEsol": -3.706, "LDA": -3.895, "one-shot HSE06": -3.799, "HSE06": -3.787}, {"member": "12 layers", "note": "The bare film that its change counts from is only metastable, 0.36 J/m² over one that has left the phase, in r²SCAN+rVV10.", "r²SCAN+rVV10": -4.865, "r²SCAN": -4.751, "PBEsol": -4.454, "LDA": -4.652, "one-shot HSE06": -4.444}], "agreement": {"margin": 0.03, "all methods": {"on_each_member's_sign": {"agree": 4, "disagree": 0}, "on_each_pair's_order": {"agree": 5, "disagree": 0, "too_close_to_tell": 1}}, "r²SCAN against r²SCAN+rVV10": {"on_each_member's_sign": {"agree": 4, "disagree": 0}, "on_each_pair's_order": {"agree": 5, "disagree": 0, "too_close_to_tell": 1}, "mean_difference": 0.0935, "mean_absolute_difference_as_percent_of_the_mean_size": 2.1, "mean_absolute_difference_in_changes_between_members_as_percent_of_their_mean_size": 5.3}, "PBEsol against r²SCAN+rVV10": {"on_each_member's_sign": {"agree": 4, "disagree": 0}, "on_each_pair's_order": {"agree": 5, "disagree": 0, "too_close_to_tell": 1}, "mean_difference": 0.389, "mean_absolute_difference_as_percent_of_the_mean_size": 8.7, "mean_absolute_difference_in_changes_between_members_as_percent_of_their_mean_size": 11.5}, "LDA against r²SCAN+rVV10": {"on_each_member's_sign": {"agree": 4, "disagree": 0}, "on_each_pair's_order": {"agree": 5, "disagree": 0, "too_close_to_tell": 1}, "mean_difference": 0.133, "mean_absolute_difference_as_percent_of_the_mean_size": 3.0, "mean_absolute_difference_in_changes_between_members_as_percent_of_their_mean_size": 35.3}, "one-shot HSE06 against r²SCAN+rVV10": {"on_each_member's_sign": {"agree": 4, "disagree": 0}, "on_each_pair's_order": {"agree": 5, "disagree": 0, "too_close_to_tell": 1}, "mean_difference": 0.343, "mean_absolute_difference_as_percent_of_the_mean_size": 7.6, "mean_absolute_difference_in_changes_between_members_as_percent_of_their_mean_size": 20.0}, "HSE06 against r²SCAN+rVV10": {"on_each_member's_sign": {"agree": 3, "disagree": 0}, "on_each_pair's_order": {"agree": 2, "disagree": 0, "too_close_to_tell": 1}, "mean_difference": 0.326, "mean_absolute_difference_as_percent_of_the_mean_size": 7.5, "mean_absolute_difference_in_changes_between_members_as_percent_of_their_mean_size": 20.4}}}, {"quantity": "the mean surface stress, in N/m", "methods_and_checks": ["Single points, in VASP unless another code is named, on r²SCAN+rVV10 structures that the learned potential PET-MAD searched, at 0 K with static nuclei. One-shot HSE06 is HSE06's energy and levels on r²SCAN+rVV10's orbitals, without self-consistency. It hasn't been checked against measurements. A search with twice the effort, from another seed, found a lower form, by over 0.02 J/m², in 3 of 34 films with an ending or moved ions that keep their phase. The largest gain was 0.09 J/m², or 8% of their mean surface energy. The records give the forms so found, but a film with no such start may have missed as much."], "members": [{"member": "4 layers", "note": "The bare film that its change counts from is only metastable, 0.54 J/m² over one that has left the phase, in r²SCAN+rVV10.", "r²SCAN+rVV10": 1.47}, {"member": "6 layers", "note": "The bare film that its change counts from is only metastable, 0.52 J/m² over one that has left the phase, in r²SCAN+rVV10.", "r²SCAN+rVV10": 1.8}, {"member": "8 layers", "note": "The bare film that its change counts from is only metastable, 0.36 J/m² over one that has left the phase, in r²SCAN+rVV10.", "r²SCAN+rVV10": 1.87}, {"member": "12 layers", "note": "The bare film that its change counts from is only metastable, 0.36 J/m² over one that has left the phase, in r²SCAN+rVV10.", "r²SCAN+rVV10": 2.01}]}, {"quantity": "the vacuum's level beside the polarisation's negative face, over that beside its positive one, in eV", "methods_and_checks": ["Single points, in VASP unless another code is named, on r²SCAN+rVV10 structures that the learned potential PET-MAD searched, at 0 K with static nuclei. One-shot HSE06 is HSE06's energy and levels on r²SCAN+rVV10's orbitals, without self-consistency. It hasn't been checked against measurements. A search with twice the effort, from another seed, found a lower form, by over 0.02 J/m², in 3 of 34 films with an ending or moved ions that keep their phase. The largest gain was 0.09 J/m², or 8% of their mean surface energy. The records give the forms so found, but a film with no such start may have missed as much."], "members": [{"member": "4 layers", "note": "The bare film that its change counts from is only metastable, 0.54 J/m² over one that has left the phase, in r²SCAN+rVV10.", "r²SCAN+rVV10": -1.89, "r²SCAN": -1.9, "PBEsol": -1.77, "LDA": -1.74}, {"member": "6 layers", "note": "The bare film that its change counts from is only metastable, 0.52 J/m² over one that has left the phase, in r²SCAN+rVV10.", "r²SCAN+rVV10": -1.96, "r²SCAN": -1.97, "PBEsol": -1.83, "LDA": -1.8}, {"member": "8 layers", "note": "The bare film that its change counts from is only metastable, 0.36 J/m² over one that has left the phase, in r²SCAN+rVV10.", "r²SCAN+rVV10": -2.07, "r²SCAN": -2.08, "PBEsol": -1.93, "LDA": -1.9}, {"member": "12 layers", "note": "The bare film that its change counts from is only metastable, 0.36 J/m² over one that has left the phase, in r²SCAN+rVV10.", "r²SCAN+rVV10": -2.26, "r²SCAN": -2.27, "PBEsol": -2.1, "LDA": -2.04}], "agreement": {"margin": 0.05, "all methods": {"on_each_member's_sign": {"agree": 4, "disagree": 0}, "on_each_pair's_order": {"agree": 6, "disagree": 0}}, "r²SCAN against r²SCAN+rVV10": {"on_each_member's_sign": {"agree": 4, "disagree": 0}, "on_each_pair's_order": {"agree": 6, "disagree": 0}, "mean_difference": -0.01, "mean_absolute_difference_as_percent_of_the_mean_size": 0.5, "mean_absolute_difference_in_changes_between_members_as_percent_of_their_mean_size": 0.0}, "PBEsol against r²SCAN+rVV10": {"on_each_member's_sign": {"agree": 4, "disagree": 0}, "on_each_pair's_order": {"agree": 6, "disagree": 0}, "mean_difference": 0.137, "mean_absolute_difference_as_percent_of_the_mean_size": 6.7, "mean_absolute_difference_in_changes_between_members_as_percent_of_their_mean_size": 10.7}, "LDA against r²SCAN+rVV10": {"on_each_member's_sign": {"agree": 4, "disagree": 0}, "on_each_pair's_order": {"agree": 6, "disagree": 0}, "mean_difference": 0.175, "mean_absolute_difference_as_percent_of_the_mean_size": 8.6, "mean_absolute_difference_in_changes_between_members_as_percent_of_their_mean_size": 18.0}}}, {"quantity": "the polar shift in the film's middle, as a percentage of the crystal's", "methods_and_checks": ["Single points, in VASP unless another code is named, on r²SCAN+rVV10 structures that the learned potential PET-MAD searched, at 0 K with static nuclei. One-shot HSE06 is HSE06's energy and levels on r²SCAN+rVV10's orbitals, without self-consistency. It hasn't been checked against measurements. A search with twice the effort, from another seed, found a lower form, by over 0.02 J/m², in 3 of 34 films with an ending or moved ions that keep their phase. The largest gain was 0.09 J/m², or 8% of their mean surface energy. The records give the forms so found, but a film with no such start may have missed as much."], "members": [{"member": "4 layers", "note": "The bare film that its change counts from is only metastable, 0.54 J/m² over one that has left the phase, in r²SCAN+rVV10.", "r²SCAN+rVV10": 111.0}, {"member": "6 layers", "note": "The bare film that its change counts from is only metastable, 0.52 J/m² over one that has left the phase, in r²SCAN+rVV10.", "r²SCAN+rVV10": 108.0}, {"member": "8 layers", "note": "The bare film that its change counts from is only metastable, 0.36 J/m² over one that has left the phase, in r²SCAN+rVV10.", "r²SCAN+rVV10": 105.0}, {"member": "12 layers", "note": "The bare film that its change counts from is only metastable, 0.36 J/m² over one that has left the phase, in r²SCAN+rVV10.", "r²SCAN+rVV10": 103.0}]}]}